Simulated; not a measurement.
{"formula": "LiBaF3", "space_group": "Pm-3m", "property": "the electronic and static permittivities, Born charges and optical vibrations at Γ", "method": {"name": "the dielectric response, starting from the crystal as relaxed in r²SCAN+rVV10", "program": "our DFT code", "run_in": "r²SCAN+rVV10", "as_run": ["Our DFT code calculated the response to a field by perturbation theory in r²SCAN, and the vibrations at Γ from displacements in r²SCAN+rVV10, for the relaxed crystal."], "by_quantity": ["birefringence: r²SCAN, of the electrons alone, at long wavelengths; in size", "electronic permittivity: r²SCAN", "refractive index: r²SCAN, of the electrons alone, at long wavelengths"], "in_general": "Perturbation theory gives the electronic permittivity and, except in most magnets, the Born charges. Where it can't take the ground state's functional, another stands in. Harmonic vibrations give the ions' part. Against measurements, r²SCAN's electronic permittivity was typically 5% off (HSE06's 2%), at worst 31% high or 66% low, and the top frequency 3%. Across 120 crystals, r²SCAN's static permittivity was typically 4% off below 20, and 21% above. Our DFT code gives the electrons' response and force constants. A repeat uses VASP. Our own scripts take slopes where runs give only forces or Berry phases, impose symmetry and sum rules, find the modes, and apply Gonze and Lee's formulas."}, "notes": ["Our DFT code calculated the response to a field by perturbation theory in r²SCAN, and the vibrations at Γ from displacements in r²SCAN+rVV10, for the relaxed crystal."], "values": {"electronic_permittivity": "2.52 (in r²SCAN)", "static_permittivity": 11.9, "refractive_index": "1.588 (in r²SCAN)", "birefringence": "0 (in r²SCAN)", "lowest_optical_vibration_at_Γ_in_cm⁻¹": 148, "highest_vibration_at_Γ_without_the_longitudinal_shift_in_cm⁻¹": 394, "highest_vibration_at_Γ_with_the_longitudinal_shift_in_cm⁻¹": 511}, "structure": {"cell": {"a": 3.96}, "sites": [["Li", "1a", 0, 0, 0], ["Ba", "1b", 0.5, 0.5, 0.5], ["F", "3d", 0.5, 0, 0]], "relaxed_in": "r²SCAN+rVV10", "starting_structure": "a calculated one from the Materials Project"}, "notes_on_the_results": {"notes": ["Electronic permittivity ε∞, with the ions held: 2.52. Well below the gap and above the vibrations, the mean gives a refractive index of 1.588.", "Born charges in e, as means over directions: Li +1.05, Ba +2.74, F −1.26 (principal values −1.38, −1.38 and −1.03).", "Static permittivity, with the ions free and the cell held: 11.9. Of the 9.39 that the ions add to the mean, 8.08 comes from the vibration at 148 cm⁻¹ (kinetic energy 66% F and 31% Ba) and 1.14 from that at 394 cm⁻¹ (91% Li). The polar vibrations' mean frequency, weighted by what each adds and taken over inverse squares, is 157 cm⁻¹.", "Optical vibrations at Γ, without the longitudinal shift, in cm⁻¹: 148* (×3), 203 (×3), 329* (×3), 394* (×3). Those marked * are infrared-active. The lowest one's kinetic energy is 66% F and 31% Ba, and the highest one's 91% Li. With the field that a long polar wave brings, the highest frequency in any direction is 511 cm⁻¹, and that vibration's kinetic energy is 68% Li and 30% F."]}, "run_times": {"this_calculation": ["Our DFT code, r²SCAN+rVV10 finite-difference Γ-point phonons with their ground state (5 atoms, 128 k-points): 7 s on 4 vCPUs (AMD EPYC).", "Our DFT code, r²SCAN DFPT permittivity and Born charges with their ground state (5 atoms, 128 k-points, 128-point k-mesh for the density and further k-points of its own for the field's response): 3 s on 4 vCPUs (AMD EPYC).", "Together these used 40 vCPU-seconds."]}}